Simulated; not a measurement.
{"formula": "Li3Nb4O12", "space_group": "P1", "property": "lattice thermal conductivity", "of": {"temperature_K": 300}, "method": {"name": "harmonic phonons by finite displacements in r²SCAN", "program": "Our DFT code for the forces and phonopy 4.13 for the interpolation, with our own scripts for the force constants and sums", "known_error": "In our tests of r²SCAN, 11 of 136 crystals with a measured structure had an imaginary mode, and in 7 crystals whose lowest mode was at 20i to 73i cm⁻¹, VASP's lay within 9 cm⁻¹ of it."}, "notes": ["Those differ slightly, which adds to the error of any difference between the runs, and can by itself fail a check.", "Wavevectors q are in the reciprocal axes of the conventional cell.", "The remaining notes are on the crystal's structure and ground state.", "Where the moments lie on non-metals, the gap in r²SCAN can be far narrower than a hybrid functional's.", "r²SCAN can choose the wrong magnetic order, or give one to a crystal that really has none."], "caution": "The crystal's structure or ground state is in some doubt; see the notes after the results.", "structure": {"cell": {"a": 5.144, "b": 5.172, "c": 9.713, "alpha": 75.17, "beta": 75.68, "gamma": 60.6}, "sites": [["Li", "1a", 0, 0, 0], ["Li", "1a", 0.2586, 0.2603, 0.241], ["Li", "1a", 0.7342, 0.7717, 0.7417], ["Nb", "1a", 0.0666, 0.1506, 0.6737], ["Nb", "1a", 0.3401, 0.3747, 0.9182], ["Nb", "1a", 0.6148, 0.6181, 0.1674], ["Nb", "1a", 0.8782, 0.8715, 0.404], ["O", "1a", 0.0699, 0.4905, 0.5646], ["O", "1a", 0.0906, 0.7401, 0.82], ["O", "1a", 0.2409, 0.8649, 0.3079], ["O", "1a", 0.3356, 0.106, 0.8185], ["O", "1a", 0.3516, 0.5954, 0.0679], ["O", "1a", 0.4881, 0.89, 0.5723], ["O", "1a", 0.6012, 0.9837, 0.0635], ["O", "1a", 0.6086, 0.2311, 0.3081], ["O", "1a", 0.7254, 0.3588, 0.8178], ["O", "1a", 0.8619, 0.6031, 0.3103], ["O", "1a", 0.8645, 0.0648, 0.5705], ["O", "1a", 0.988, 0.3523, 0.066]], "relaxed_in": "r²SCAN", "starting_structure": "a calculated one from the Materials Project"}, "values": {"conductivity_W_per_m_K": null}, "ground_state": {"method": "r²SCAN", "program": "our DFT code", "energy_above_hull_meV_per_atom": 87, "magnetic_order": "antiferromagnetic", "kind_of_order_is_decided_in_this_method": false}, "notes_on_the_results": {"notes": ["No conductivity was calculated, since the Boltzmann equation needs every phonon to be real.", "There are imaginary modes at 2 of the 8 wavevectors that were calculated. The lowest calculated mode is 29i cm⁻¹ at q = (1/2, 0, 0). It has 53% of its kinetic energy on Nb and 41% on O. O moves furthest. So the crystal would distort at 0 K, unless zero-point motion prevents it. Heat can make such a structure stable, which harmonic phonons can't show. The interpolation between the waves goes down to 72i cm⁻¹, which may be its own error.", "The remaining notes are on the crystal's structure and ground state.", "The crystal's relaxation began in space group R3 with 19 atoms in the primitive cell, and didn't keep that symmetry.", "Against the structure on which the magnetic orders were first compared, the lowest one's relaxation strains the crystal by up to 1.3% and shifts atoms by up to 0.19 Å."]}, "run_times": {"this_property": ["Our DFT code, r²SCAN single point, 514 runs (spin-polarised): from 1.7 min (38 atoms, 128 k-points) to 13 min (76 atoms, 64 k-points) on 16 vCPUs (AMD EPYC), summing to 37 h.", "Our DFT code, PBEsol single point, 2 runs (spin-polarised): 25 s (38 atoms, 24 k-points) and 83 s (19 atoms, 480 k-points) on 16 vCPUs (AMD EPYC).", "Our DFT code, PBEsol relaxation, 2 runs (38 atoms, 54 k-points, spin-polarised, 13 steps): 5.7 to 5.9 min each on 16 vCPUs (AMD EPYC).", "Our DFT code, PBEsol relaxation, 2 runs (38 atoms, spin-polarised): 1.9 min (96 k-points, 5 steps) and 4.8 min (240 k-points, 9 steps) on 16 vCPUs (AMD EPYC).", "Our DFT code, PBEsol single point (38 atoms, 240 k-points, spin-polarised): 7.0 min on 16 vCPUs (AMD EPYC).", "Our DFT code, PBEsol single point (38 atoms, 240 k-points, spin-polarised): 14 min on 32 vCPUs (AMD EPYC).", "Our DFT code, PBEsol single point with band energies, 3 runs (19 atoms, 480 k-points, spin-polarised): from 61 s (bands at 63 k-points) to 2.1 min (bands at 595 k-points) on 16 vCPUs (AMD EPYC), summing to 4.3 min.", "phonopy, phonon spectrum and thermal properties from given force constants (19 atoms): 4 s on 4 vCPUs (AMD EPYC).", "phonopy, phonon density of states from given force constants (19 atoms): 3 s on 4 vCPUs (AMD EPYC).", "Together these used 614 vCPU-hours."]}}